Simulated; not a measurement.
{"formula": "Pt2InGa", "space_group": "P2_1/m", "property": "relaxed structure and formation energy", "method": {"name": "r²SCAN", "program": "our DFT code", "known_error": "On alloys and other crystals with few anions or none in our tests, it missed measured formation enthalpies by 0.05 eV per atom and volumes by 1.5% on average. Its competing phases and elements may have used any of our builds. Put on one zero, their energies agreed within 0.13 meV per atom in nine of ten, but about one magnetic run in fifty ended in another state."}, "notes": ["A learned potential took the relaxation's first steps, and DFT finished it. No distortion of lower symmetry was looked for, except any that an order of spins or orbitals brings, so the crystal may be unstable against one.", "The values with spin–orbit coupling rest on a further run, with no atom moved. All the others leave it out. In our tests on six compounds, our DFT code and VASP differed by 0.01 eV per atom on average in the coupling's effect on the formation energy.", "The hull is built from a list of measured and predicted phases of these elements, in the same method. Most of those were relaxed by a learned potential and then loosely by DFT, which in a few left the potential's cell as it was.", "In our tests the cohesive energies of 22 transition metals missed by 0.4 eV per atom on average, and a compound carries its elements' errors in proportion.", "The states at the Fermi level are averaged over about 0.1 eV.", "The formation energy is relative to fcc Pt, tetragonal In and α-Ga."], "caution": "Some of these results are doubtful; see the notes after them.", "values": {"formation_energy_eV_per_atom": -0.683, "energy_above_hull_meV_per_atom": 0, "cohesive_energy_eV_per_atom": 4.83, "band_gap_eV": 0.0, "states_at_fermi_level_per_eV_per_atom": 0.24, "unenhanced_sommerfeld_coefficient_mJ_per_K2_per_mol_of_atoms": 0.57, "density_g_per_cm3": 13.04, "volume_Å3_per_atom": 18.3, "magnetic_order": "none", "formation_energy_with_spin_orbit_eV_per_atom": -0.649, "band_gap_with_spin_orbit_eV": 0.0, "states_at_fermi_level_with_spin_orbit_per_eV_per_atom": 0.26, "dimensions_of_bonding": 3, "is_polar": false, "nearest_neighbours_Å": {"Pt–Ga": 2.53, "Pt–In": 2.77}, "neighbours": {"Pt": "3 Ga (1 at 2.53, 1 at 2.55 and 1 at 2.56 Å), 2 Pt at 2.77 and 2.80 Å and 3 In (1 at 2.77 and 2 at 2.78 Å)", "In": "6 Pt (2 at 2.77 and 4 at 2.78 Å) and 4 In (2 at 3.51 and 2 at 3.56 Å)", "Ga": "6 Pt (2 at 2.53, 2 at 2.55 and 2 at 2.56 Å) [distorted trigonal prism]"}, "shortest_distances_of_other_pairs_Å": {"Ga–Ga": 3.42, "In–Ga": 3.57}, "lowest_mixture_of_other_formulas": [{"formula": "PtGa", "space_group": "P6_3/mmc", "share_of_atoms": 0.5, "formation_energy_eV_per_atom": -0.708, "structure_is_from": "Alexandria"}, {"formula": "PtIn", "space_group": "P6_3/mmc", "share_of_atoms": 0.5, "formation_energy_eV_per_atom": -0.626, "structure_is_from": "OQMD"}], "energy_above_that_mixture_meV_per_atom": -16}, "structure": {"cell": {"a": 3.912, "b": 5.564, "c": 6.736, "beta": 93.26}, "sites": [["Pt", "4f", 0.2175, 0.0013, 0.2173], ["In", "2e", 0.7372, 0.25, 0.4273], ["Ga", "2e", 0.2967, 0.25, 0.9043]], "relaxed_in": "r²SCAN", "before_relaxation": {"source": "a guess, made by putting other elements into another crystal's structure, and relaxing or resizing it with learned potentials", "space_group": "P2_1/m", "cell": {"a": 3.988, "b": 5.525, "c": 6.63, "beta": 94.73}, "sites": [["Pt", "4f", 0.204, 0.0011, 0.2138], ["In", "2e", 0.7313, 0.25, 0.4224], ["Ga", "2e", 0.3145, 0.25, 0.9005]]}}, "notes_on_the_results": {"notes": ["Learned potentials relaxed some other structures of this formula and put them higher, and DFT didn't calculate them, so one may still be lower. The nearest is in space group Pmmn, and is estimated to lie about 5 meV per atom higher.", "The relaxed crystal is itself among the listed phases, one built by analogy with a form of Pt₂InGe.", "No lower state came from starting with parallel spins."]}, "run_times": {"relaxation_and_ground_state": ["The learned potential PET-MAD, first guess at the structure, which DFT may not use (8 atoms): 11 s on 4 vCPUs (AMD EPYC).", "Our DFT code, r²SCAN single point, 4 runs (8 atoms): from 12 s (224 k-points, light settings) to 20 s (224 k-points, spin-polarised, light settings) on 4 vCPUs (AMD EPYC), summing to 63 s.", "Our DFT code, r²SCAN single point (8 atoms, 648 k-points): 10 s on 16 vCPUs (AMD EPYC).", "Our DFT code, r²SCAN relaxation, 2 runs (8 atoms, 7 steps): 16 s (280 k-points) and 28 s (648 k-points) on 16 vCPUs (AMD EPYC).", "Our DFT code, r²SCAN single point with band energies (8 atoms, 300 k-points, bands at 407 k-points): 13 s on 16 vCPUs (AMD EPYC).", "Our DFT code, r²SCAN single point with density of states (8 atoms, 144 k-points, 1,152-point k-mesh for the density of states): 10 s on 16 vCPUs (AMD EPYC).", "Our DFT code, r²SCAN+SOC single point with density of states (8 atoms, 144 k-points, 1,152-point k-mesh for the density of states): 41 s on 16 vCPUs (AMD EPYC).", "Together these used 36 vCPU-minutes."]}}